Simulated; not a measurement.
{"formula": "Sr2ZnO2Br2", "space_group": "I4/mmm", "property": "Bader charges", "method": {"name": "r²SCAN+rVV10, with Bader's analysis of the density", "program": "our DFT code", "known_error": "In our tests on over 100 crystals, our DFT code's and VASP's mean charges of an element differed by 0.01 e in the median, and by about 0.3 e at most, in perchlorates, where our DFT code's match a calculation with all the electrons."}, "notes": ["A Bader charge is not an oxidation state: in a salt it's usually smaller, and in an alloy it also counts how the atoms share the space.", "Our own script averages the atoms' charges, and gives any maximum of the density on a bond between two like atoms of a non-metal or metalloid to those atoms.", "The remaining notes are on the crystal's structure and ground state.", "The gap of an oxide of Zn, Cd, In or tetravalent Sn in r²SCAN+rVV10 is often half the real one."], "caution": "The crystal's structure or ground state is in some doubt; see the notes after the results.", "structure": {"cell": {"a": 4.079, "c": 16.435}, "sites": [["Sr", "4e", 0, 0, 0.4015], ["Zn", "2a", 0, 0, 0], ["O", "4c", 0, 0.5, 0], ["Br", "4e", 0, 0, 0.1785]], "relaxed_in": "r²SCAN+rVV10", "starting_structure": "a calculated one, made by putting other elements into a structure from the Materials Project or the Crystallography Open Database and relaxing it with the learned potential PET-OMat"}, "values": {"mean_charges_e": {"Sr": 1.57, "Zn": 1.23, "O": -1.41, "Br": -0.78}, "mean_basin_volumes_Å3": {"Sr": 17.0, "Zn": 9.8, "O": 13.3, "Br": 33.2}}, "ground_state": {"method": "r²SCAN+rVV10", "program": "our DFT code", "energy_above_hull_meV_per_atom": 5, "magnetic_order": "none"}, "notes_on_the_results": {"notes": ["The remaining notes are on the crystal's structure and ground state.", "The crystal's strongest bonds, judged by their lengths, formed layers before its relaxation, and now form a three-dimensional network."]}, "run_times": {"this_property": ["Our DFT code, r²SCAN+rVV10 single point with Bader charges (7 atoms, 400 k-points): 11 s on 4 vCPUs (Intel Xeon)."]}}